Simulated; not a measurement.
{"property": "adsorption energy", "adsorbate": "Ta(NMe2)5", "adsorbate_name": "pentakis(dimethylamido)tantalum", "adsorbate_formula": "C10H30N5Ta", "surface": "bare Al(111)", "series": ["Adsorption of compounds of Ta on bare Al(111), changing the ligands", "Adsorption of Ta(NMe2)5 on the close-packed faces of bare metals, changing the metal"], "definition": "The energy of the slab with one adsorbate, less those of the relaxed clean slab and the free adsorbate, so that a negative one means binding. It has no zero-point, thermal or spin–orbit term.", "method": "Plane-wave PAW DFT, with a dipole correction and Gaussian smearing of 0.2 eV, extrapolated to none. r²SCAN+rVV10 relaxed the slabs at a cutoff of 570 eV with a shifted 2×2 mesh, and their energies are single points with a Γ-centred 3×3 mesh. rev-vdW-DF2 and vdW-DF2 each relaxed the lowest structure and its references again, with no search of its own (so a looser form may be lower in it) and with the slab scaled to its own lattice, at 510 eV (570 for vdW-DF2). The free adsorbate is in a box, at Γ with 0.01 eV of smearing, relaxed from a conformer that the learned potential OrbMol chose. The DFT code's cutoffs are the middle of a smooth edge, and its single points have its search for lower electronic states. The slab's runs have no spin.", "slab": "The slab was cut from the bulk crystal, with 4 atomic layers. The lowest 2 are held at the bulk's places. Its cell has 64 Al, and one adsorbate on one side, which is 0.91 per nm².", "search": "The learned potential PET-MAD with D3 and another learned potential proposed poses from 240 starts and 48 further moves. DFT took a few steps in 10 trials, and went on to relax 5. The search was for the whole molecule, and didn't look for its reactions, whose products may lie much lower. Starts were put in contact, so a barrier may lie between the gas and a structure here.", "known_errors": "Against 16 measured energies of NH₃ and small organic molecules on Cu, Ag, Au and Pt, r²SCAN+rVV10 failed our check. It missed them by 0.22 eV on average (31% of their mean), always binding too strongly, and changes between like cases by 0.22 eV (42%). The other methods' errors in the energies were 11% in rev-vdW-DF2, 34% in vdW-DF2 and 55% in RPBE (4 cases). None of those adsorbates had Ta. Against the RPA on its own structures, on Cu, Ru, Mo and TiN, r²SCAN+rVV10 bound molecules more strongly by 0.42 eV on average (44%, in 38 cases), and atoms and radicals by 0.45 eV (12%, in 17). rev-vdW-DF2 did so by 21% and 13%. In 70 random cases, two searches that were at least as thorough as this one differed by over 0.05 eV in five (by up to 1.2 eV, or about 50%), and in a sixth only one of them found a minimum with the molecule whole. So a lower structure is missed in a few per cent or more. In 25 cases, 1.3 to 2 times the area moved the energy by 0.02 eV on average (1%), and 0.19 at most. On ten metallic faces two more held layers moved CO's and O's energies by 0.06 eV on average (2%), and by 0.13 at most.", "adsorption_energy_eV": {"r²SCAN+rVV10": -0.83, "rev-vdW-DF2": -0.85, "vdW-DF2": -0.78}, "agreement": "The 3 functionals agree on the sign. They span 0.07 eV, or 8% of r²SCAN+rVV10's value.", "log10_of_the_desorption_rate_per_s": {"about": "Only an estimate, which takes the binding energy for the barrier. Its prefactor of 1e16 per second is assumed, and could be off by two or three powers of ten. Each 0.1 eV of error in the energy is about another, and r²SCAN+rVV10 mostly binds too strongly, so the true rate is probably higher, and may lie outside the range. A reaction may come first.", "150 °C": {"r²SCAN+rVV10": 6, "range_over_the_functionals": [6, 7]}, "300 °C": {"r²SCAN+rVV10": 9, "range_over_the_functionals": [9, 9]}}, "in_r²SCAN+rVV10": {"geometry": {"about": "A bond here is a distance within 0.4 Å of the sum of two covalent radii, or 0.3 Å with H.", "binding": "No atom of it is within bonding distance of the surface, and it has no ordinary hydrogen bond.", "pair_that_comes_nearest_to_a_bond_ang": {"adsorbate H to surface Al": 2.78}, "height_of_its_lowest_C_over_the_outermost_Al_ang": 3.48, "its_most_changed_bonds_free_and_adsorbed_ang": {"Ta–N": [[2.026, 2.037], [2.027, 2.036], [1.985, 1.98], [2.042, 2.04]], "C–H": [[1.091, 1.102], [1.102, 1.092], [1.1, 1.109], [1.102, 1.109]]}, "largest_move_in_the_slab_but_for_H_ang": {"Al": 0.04}, "shortest_distance_to_its_periodic_images_ang": 3.69}, "parts_of_the_energy_eV": {"straining_the_slab": 0.0, "straining_the_adsorbate": 0.02, "between_its_periodic_images_without_the_slab": -0.05, "joining_the_two_in_those_shapes": -0.8}, "rVV10's_term_within_the_whole_eV": -0.61, "bader_charges_e": {"warning": "Some basins in these runs were ill defined or lay off the nuclei, so these charges are less sure than usual.", "net_on_the_adsorbate's_atoms": -0.07}, "dipole_of_the_free_adsorbate_debye": 0.68, "work_function_clean_and_covered_eV": [4.17, 3.5], "other_relaxed_structures": [{"binding": "1 of its N is bonded to 1 Al of the surface. Within the slab 2 Al–Al bonds opened.", "closest_bonds": ["adsorbate N (which had bonds to 2 C and 1 Ta) to surface Al, 2.04 Å"], "energy_from_the_same_zero_eV": -0.53}], "structure": {"about": "In Å, from the slab's nearest atom, with z along the outward normal.", "cell_ang": [[11.281, 0.0, 0.0], [-5.641, 9.77, 0.0], [0.0, 0.0, 31.0]], "adsorbate": ["Ta -1.42 -2.47 5.22", "C -0.28 0.34 5.35", "N -0.21 -0.93 4.66", "C 0.64 -0.84 3.51", "H -0.62 1.15 4.70", "H -0.95 0.29 6.21", "H 0.72 0.63 5.73", "H 0.72 -1.81 3.01", "H 1.65 -0.49 3.77", "H 0.24 -0.12 2.77", "C -4.32 -1.54 5.20", "N -2.97 -1.25 4.73", "C -3.03 -0.16 3.77", "H -4.74 -0.67 5.72", "H -4.32 -2.38 5.90", "H -5.00 -1.78 4.37", "H -2.05 0.04 3.34", "H -3.41 0.77 4.23", "H -3.72 -0.40 2.95", "C 0.17 -4.78 3.75", "N 0.13 -3.70 4.71", "C 1.48 -3.41 5.17", "H -0.81 -4.98 3.34", "H 0.56 -5.71 4.20", "H 0.85 -4.54 2.92", "H 1.91 -4.28 5.68", "H 1.48 -2.57 5.86", "H 2.15 -3.16 4.33", "C -2.19 -1.56 8.03", "N -1.41 -2.47 7.20", "C -0.62 -3.38 8.02", "H -2.78 -0.89 7.41", "H -1.53 -0.96 8.67", "H -2.87 -2.12 8.68", "H -1.27 -3.98 8.67", "H -0.04 -4.05 7.39", "H 0.07 -2.82 8.67", "C -2.56 -5.29 5.37", "N -2.64 -4.02 4.68", "C -3.50 -4.11 3.54", "H -1.87 -5.23 6.22", "H -3.55 -5.57 5.76", "H -2.22 -6.10 4.72", "H -3.59 -3.15 3.04", "H -3.12 -4.84 2.79", "H -4.51 -4.46 3.81"], "nearest_atoms_of_the_slab": ["Al 0.00 0.00 0.00", "Al -2.82 -4.89 0.00", "Al 0.00 -4.89 0.02", "Al -2.82 0.00 0.02", "Al 1.42 -2.45 0.01", "Al -4.23 -2.44 0.01", "Al 2.82 -4.89 0.05", "Al -5.64 0.00 0.05", "Al -1.41 -2.45 0.02", "Al -5.64 -4.89 0.04", "Al 2.82 0.00 0.04", "Al -4.23 -7.33 0.03"]}}, "as_the_other_functionals_relaxed_it": {"rev-vdW-DF2": {"lattice_longer_by_percent": 1.3, "distance_from_its_H_to_Al_ang": 2.72}, "vdW-DF2": {"lattice_longer_by_percent": 2.6, "distance_from_its_H_to_Al_ang": 2.95}}, "orbital_levels_from_the_vacuum_eV": {"about": "An empty level within 1.2 eV of the vacuum is left out.", "r²SCAN+rVV10": {"free_adsorbate": {"highest_filled": -4.47}}}, "runs_below": "They are those on the slab with its adsorbate, and any that ran out of memory. The references' had like inputs, and are left out with their warnings. The first steps were stopped after six on purpose, which the DFT code can call a failure.", "run_times": ["run in the DFT code that needed more memory: 96 s on 8 vCPUs (AMD EPYC).", "relaxations with a learned potential, and not DFT (110 atoms): 21 s on one shared H100.", "search for poses with the learned potential PET-MAD-S 1.6.0 and D3 (110 atoms): 2,340 s on 16 vCPUs (AMD EPYC).", "r²SCAN+rVV10 first steps from several poses in the DFT code, 3 runs (110 atoms): 298 to 1,000 s each on 8 vCPUs (AMD EPYC, Intel Xeon).", "r²SCAN+rVV10 relaxation, 5 runs (110 atoms): 44 to 345 s each on 8 vCPUs (AMD EPYC).", "r²SCAN+rVV10 single point, 5 runs (110 atoms): 177 to 574 s each on 8 vCPUs (AMD EPYC, Intel Xeon).", "rev-vdW-DF2 relaxation (110 atoms): 748 s on 8 vCPUs (Intel Xeon).", "rev-vdW-DF2 single point (110 atoms): 105 s on 8 vCPUs (Intel Xeon).", "vdW-DF2 relaxation (110 atoms): 223 s on 8 vCPUs (AMD EPYC).", "vdW-DF2 single point (110 atoms): 101 s on 8 vCPUs (Intel Xeon)."]}